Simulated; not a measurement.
{"formula": "Ti2TaPd", "space_group": "P4/mmm", "property": "relaxed structure and formation energy", "method": {"name": "r²SCAN", "program": "dft", "known_error": "On alloys and other crystals with few anions or none in our tests, it missed measured formation enthalpies by 0.05 eV per atom and volumes by 1.5% on average. Its competing phases and elements may have used any of our builds. Put on one zero, their energies agreed within 0.13 meV per atom in nine of ten, but about one magnetic run in fifty ended in another state."}, "notes": ["A learned potential took the relaxation's first steps, and DFT finished it. No distortion of lower symmetry was looked for, except any that an order of spins or orbitals brings, so the crystal may be unstable against one.", "The values with spin–orbit coupling rest on a further run, with no atom moved. All the others leave it out.", "The hull is built from a list of measured and predicted phases of these elements, in the same method. Most of those were relaxed by a learned potential and then loosely by DFT, which in a few left the potential's cell as it was.", "In our tests the cohesive energies of 22 transition metals missed by 0.4 eV per atom on average, and a compound carries its elements' errors in proportion.", "The states at the Fermi level are averaged over about 0.1 eV.", "The formation energy is relative to ω-Ti (lower in r²SCAN than its usual form), bcc Ta and fcc Pd (ferromagnetic in r²SCAN, unlike the real metal; the moments lower that metal by about 10 meV per Pd atom).", "Our list of phases has no other structure of this formula, so none was compared."], "structure": {"cell": {"a": 3.164, "c": 6.554}, "sites": [["Ti", "2g", 0, 0, 0.2541], ["Ta", "1c", 0.5, 0.5, 0], ["Pd", "1d", 0.5, 0.5, 0.5]], "relaxed_in": "r²SCAN", "before_relaxation": {"source": "a calculated one from the Alexandria database", "space_group": "P4/mmm", "cell": {"a": 3.182, "c": 6.555}, "sites": [["Ti", "2g", 0, 0, 0.2515], ["Ta", "1c", 0.5, 0.5, 0], ["Pd", "1d", 0.5, 0.5, 0.5]]}}, "values": {"formation_energy_eV_per_atom": -0.318, "energy_above_hull_meV_per_atom": 25, "cohesive_energy_eV_per_atom": 5.67, "band_gap_eV": 0.0, "states_at_fermi_level_per_eV_per_atom": 0.81, "unenhanced_sommerfeld_coefficient_mJ_per_K2_per_mol_of_atoms": 1.92, "density_g_per_cm3": 9.7, "volume_Å3_per_atom": 16.4, "magnetic_order": "none", "formation_energy_with_spin_orbit_eV_per_atom": -0.32, "band_gap_with_spin_orbit_eV": 0.0, "states_at_fermi_level_with_spin_orbit_per_eV_per_atom": 0.83, "dimensions_of_bonding": 3, "is_polar": false, "nearest_neighbours_Å": {"Ti–Pd": 2.76, "Ti–Ta": 2.79}, "neighbours": {"Ti": "4 Pd at 2.76 Å, 4 Ta at 2.79 Å and 6 Ti (4 at 3.16, 1 at 3.22 and 1 at 3.33 Å)", "Ta": "8 Ti at 2.79 Å, 4 Ta at 3.16 Å and 2 Pd at 3.28 Å", "Pd": "8 Ti at 2.76 Å, 4 Pd at 3.16 Å and 2 Ta at 3.28 Å"}, "lowest_mixture_of_other_formulas": [{"formula": "Ti2Pd", "space_group": "I4/mmm", "share_of_atoms": 0.75, "formation_energy_eV_per_atom": -0.453, "structure_is_from": "the Materials Project"}, {"formula": "Ta", "space_group": "P-42_1m", "share_of_atoms": 0.25, "formation_energy_eV_per_atom": -0.01, "lies_below_the_elements_reference": true, "structure_is_from": "the Materials Project"}], "energy_above_that_mixture_meV_per_atom": 25}, "notes_on_the_results": {"notes": ["No lower state came from starting with parallel or opposed spins."]}, "run_times": {"relaxation_and_ground_state": ["The learned potential PET-MAD, first guess at the structure, which DFT may not use (4 atoms): 14 s on 4 vCPUs (AMD EPYC).", "r²SCAN single point, 17 runs: from 5 s (4 atoms, 486 k-points, light settings) to 16 s (8 atoms, 256 k-points, spin-polarised, light settings) on 4 vCPUs (AMD EPYC), summing to 2.8 min.", "r²SCAN relaxation (4 atoms, 576 k-points, 5 steps): 12 s on 4 vCPUs (AMD EPYC).", "r²SCAN relaxation (4 atoms, 3,150 k-points, 6 steps): 9 s on 16 vCPUs (AMD EPYC).", "r²SCAN single point with band energies (4 atoms, 648 k-points, bands at 288 k-points): 10 s on 4 vCPUs (AMD EPYC).", "r²SCAN single point with density of states (4 atoms, 1,944 k-points): 13 s on 4 vCPUs (AMD EPYC).", "r²SCAN+SOC single point with density of states (4 atoms, 1,944 k-points): 17 s on 16 vCPUs (AMD EPYC).", "Together these used 21 vCPU-minutes."]}}